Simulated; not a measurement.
{"formula": "Hf3Ni4Bi2Sb2", "space_group": "I-42m", "property": "Bader charges", "method": {"name": "r²SCAN, with Bader's analysis of the density", "program": "our DFT code", "known_error": "In our tests on over 100 crystals, our DFT code's and VASP's mean charges of an element differed by 0.01 e in the median, and by about 0.3 e at most, in perchlorates, where our DFT code's match a calculation with all the electrons."}, "notes": ["A Bader charge is not an oxidation state: in a salt it's usually smaller, and in an alloy it also counts how the atoms share the space.", "Our own script averages the atoms' charges, and gives any maximum of the density on a bond between two like atoms of a non-metal or metalloid to those atoms.", "The values leave out spin–orbit coupling."], "caution": "The crystal's structure or ground state is in some doubt; see the notes after the results.", "structure": {"cell": {"a": 6.129, "c": 11.95}, "sites": [["Hf", "2a", 0, 0, 0], ["Hf", "4d", 0, 0.5, 0.25], ["Ni", "8i", 0.2359, 0.2359, 0.1261], ["Bi", "4e", 0, 0, 0.2689], ["Sb", "4c", 0, 0.5, 0]], "relaxed_in": "r²SCAN", "starting_structure": "a calculated one from the Open Quantum Materials Database"}, "values": {"mean_charges_e": {"Hf": 1.59, "Ni": -0.77, "Bi": -0.34, "Sb": -0.5}, "mean_basin_volumes_Å3": {"Hf": 14.9, "Ni": 16.6, "Bi": 27.9, "Sb": 28.9}}, "ground_state": {"method": "r²SCAN", "program": "our DFT code", "energy_above_hull_meV_per_atom": 11, "magnetic_order": "none"}, "notes_on_the_results": {"notes": ["The remaining notes are on the crystal's structure and ground state.", "Without spin–orbit coupling, a narrow gap in r²SCAN of a compound of Sb, Te, Hg or Tl can be too wide as well as too narrow."]}, "run_times": {"this_property": ["Our DFT code, r²SCAN single point with Bader charges (11 atoms, 200 k-points): 48 s on 4 vCPUs (AMD EPYC)."]}}